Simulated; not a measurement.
{"formula": "RbZnF3", "space_group": "P6_3/mmc", "property": "phonon spectrum", "method": {"name": "harmonic phonons by finite displacements in r²SCAN", "program": "The DFT code for the forces and phonopy 4.13 for the interpolation, with our own scripts for the force constants and sums", "known_error": "In our tests of r²SCAN on insulators without moments, the highest optical frequency at Γ, without any longitudinal shift, was typically 1.3% from the measured one (91 crystals) and the entropy at 298 K 1.2% (62), with nine in ten within about 6 and 4%, but one soft polar mode was 30% too low."}, "notes": ["The force constants are from frozen waves at 4 distinct wavevectors, on a superlattice that is at least 11 Å across.", "The LO–TO splitting is from Born charges and ε∞ found by perturbation theory with r²SCAN.", "The sums over the modes are given whether or not the crystal survives to each temperature, and leave out anharmonicity and thermal expansion.", "An instability between the calculated wavevectors could be missed, as could a weak one to a uniform strain.", "The Debye temperature is that of a Debye spectrum with the same mean frequency, and can lie far from the usual one, which rests on the sound waves.", "The dispersion's lines are in the reciprocal axes of the conventional cell, and run from Γ up to the wave that doubles the primitive cell. A point with * is interpolated, which is least sure for the lowest branches, and can make a real mode imaginary. At ζ = 0 the longitudinal modes have their shift for that direction.", "The remaining notes are on the crystal's structure and ground state.", "The gap of a halide in r²SCAN is typically 25 to 35% too narrow, by our tests."], "values": {"has_imaginary_modes": false, "highest_frequency_cm-1": 510, "optical_frequencies_at_gamma_cm-1": [51, 51, 56, 56, 80, 80, 81, 86, 87, 89, 93, 93, 96, 99, 99, 104, 108, 110, 110, 112, 112, 116, 116, 117, 117, 125, 127, 128, 135, 135, 135, 146, 146, 151, 165, 166, 166, 168, 168, 172, 183, 183, 186, 186, 189, 203, 203, 206, 209, 209, 213, 214, 214, 225, 225, 236, 236, 236, 236, 241, 242, 243, 243, 249, 249, 258, 270, 283, 283, 306, 306, 330, 335, 335, 342, 342, 388, 388, 390, 390, 397, 418, 418, 457, 484, 506, 510], "frequencies_at_zone_boundary_cm-1": {"A": [28, 28, 28, 28, 56, 56, 72, 72, 72, 72, 86, 86, 91, 91, 96, 96, 96, 96, 111, 111, 111, 111, 113, 113, 113, 113, 118, 118, 118, 118, 139, 139, 139, 139, 142, 142, 168, 168, 168, 168, 169, 169, 170, 170, 185, 185, 185, 185, 208, 208, 208, 208, 217, 217, 217, 217, 228, 228, 235, 235, 235, 235, 246, 246, 246, 246, 251, 251, 267, 267, 295, 295, 295, 295, 339, 339, 339, 339, 389, 389, 389, 389, 398, 398, 418, 418, 481, 481, 508, 508], "M": [68, 70, 71, 74, 77, 77, 80, 81, 83, 84, 85, 90, 90, 91, 94, 97, 98, 99, 100, 109, 109, 109, 113, 113, 114, 122, 130, 133, 137, 140, 147, 147, 148, 151, 152, 156, 157, 158, 167, 170, 170, 171, 174, 175, 184, 185, 189, 190, 190, 196, 199, 200, 201, 218, 222, 223, 225, 225, 227, 228, 232, 242, 246, 249, 251, 268, 278, 279, 283, 284, 287, 302, 304, 324, 335, 341, 345, 345, 379, 384, 386, 387, 387, 400, 422, 440, 460, 473, 488, 493], "L": [71, 71, 72, 72, 73, 73, 81, 81, 82, 82, 88, 88, 91, 91, 96, 96, 98, 98, 102, 102, 113, 113, 114, 114, 117, 117, 133, 133, 141, 141, 142, 142, 148, 148, 155, 155, 158, 158, 164, 164, 172, 172, 174, 174, 188, 188, 188, 188, 193, 193, 202, 202, 211, 211, 217, 217, 219, 219, 235, 235, 239, 239, 248, 248, 254, 254, 280, 280, 286, 286, 294, 294, 312, 312, 339, 339, 345, 345, 382, 382, 386, 386, 393, 393, 431, 431, 468, 468, 491, 491]}, "dispersion_cm-1": {"(ζ, 0, 0)": {"ζ = 0": [0, 0, 0, 51, 51, 56, 56, 80, 80, 81, 86, 87, 89, 93, 93, 96, 99, 99, 104, 108, 110, 110, 112, 112, 116, 117, 117, 125, 126, 127, 128, 135, 135, 135, 146, 147, 151, 165, 166, 166, 168, 168, 172, 183, 184, 186, 186, 189, 203, 206, 209, 209, 213, 214, 214, 225, 225, 236, 236, 236, 236, 237, 241, 242, 243, 243, 249, 258, 270, 279, 283, 283, 306, 315, 330, 335, 335, 342, 342, 388, 390, 390, 397, 418, 418, 456, 457, 484, 506, 510], "ζ = 1/4*": [39, 41, 64, 65, 67, 69, 73, 81, 84, 84, 85, 91, 91, 93, 94, 95, 95, 98, 102, 108, 109, 111, 113, 114, 118, 122, 123, 124, 130, 132, 133, 134, 141, 146, 148, 153, 159, 159, 163, 168, 175, 176, 177, 179, 180, 181, 184, 190, 197, 203, 205, 206, 213, 218, 220, 220, 223, 224, 229, 230, 230, 243, 243, 244, 249, 256, 260, 267, 281, 282, 283, 305, 311, 315, 327, 335, 341, 349, 358, 366, 387, 388, 409, 411, 430, 449, 454, 469, 499, 503], "ζ = 1/2": [68, 70, 71, 74, 77, 77, 80, 81, 83, 84, 85, 90, 90, 91, 94, 97, 98, 99, 100, 109, 109, 109, 113, 113, 114, 122, 130, 133, 137, 140, 147, 147, 148, 151, 152, 156, 157, 158, 167, 170, 170, 171, 174, 175, 184, 185, 189, 190, 190, 196, 199, 200, 201, 218, 222, 223, 225, 225, 227, 228, 232, 242, 246, 249, 251, 268, 278, 279, 283, 284, 287, 302, 304, 324, 335, 341, 345, 345, 379, 384, 386, 387, 387, 400, 422, 440, 460, 473, 488, 493]}, "(ζ, ζ, 0)": {"ζ = 0": [0, 0, 0, 51, 51, 56, 56, 80, 80, 81, 86, 87, 89, 93, 93, 96, 99, 99, 104, 108, 110, 110, 112, 112, 116, 117, 117, 125, 126, 127, 128, 135, 135, 135, 146, 147, 151, 165, 166, 166, 168, 168, 172, 183, 184, 186, 186, 189, 203, 206, 209, 209, 213, 214, 214, 225, 225, 236, 236, 236, 236, 237, 241, 242, 243, 243, 249, 258, 270, 279, 283, 283, 306, 315, 330, 335, 335, 342, 342, 388, 390, 390, 397, 418, 418, 456, 457, 484, 506, 510], "ζ = 1/3*": [72, 72, 78, 78, 79, 80, 80, 80, 84, 84, 85, 88, 90, 90, 90, 96, 99, 99, 104, 104, 104, 117, 126, 126, 127, 127, 130, 130, 132, 138, 139, 139, 144, 144, 150, 151, 164, 164, 170, 170, 172, 173, 173, 173, 184, 187, 187, 189, 197, 200, 200, 207, 207, 207, 208, 223, 223, 226, 226, 227, 241, 241, 243, 254, 264, 264, 277, 277, 283, 286, 305, 305, 308, 308, 328, 328, 359, 359, 371, 371, 378, 379, 398, 398, 448, 448, 460, 460, 484, 486], "ζ = 1/2": [68, 70, 71, 74, 77, 77, 80, 81, 83, 84, 85, 90, 90, 91, 94, 97, 98, 99, 100, 109, 109, 109, 113, 113, 114, 122, 130, 133, 137, 140, 147, 147, 148, 151, 152, 156, 157, 158, 167, 170, 170, 171, 174, 175, 184, 185, 189, 190, 190, 196, 199, 200, 201, 218, 222, 223, 225, 225, 227, 228, 232, 242, 246, 249, 251, 268, 278, 279, 283, 284, 287, 302, 304, 324, 335, 341, 345, 345, 379, 384, 386, 387, 387, 400, 422, 440, 460, 473, 488, 493]}, "(0, 0, ζ)": {"ζ = 0": [0, 0, 0, 51, 51, 56, 56, 80, 80, 81, 87, 88, 89, 93, 93, 96, 99, 99, 108, 110, 110, 112, 112, 112, 116, 116, 117, 117, 125, 127, 128, 135, 135, 135, 146, 146, 151, 165, 166, 166, 168, 168, 172, 183, 183, 186, 186, 196, 203, 203, 209, 209, 213, 214, 214, 225, 225, 236, 236, 236, 236, 241, 242, 243, 243, 249, 249, 258, 263, 270, 283, 283, 306, 306, 335, 335, 342, 342, 388, 388, 390, 390, 397, 398, 418, 418, 478, 484, 506, 510], "ζ = 1/4*": [14, 14, 29, 41, 41, 64, 64, 77, 78, 78, 85, 87, 89, 94, 94, 94, 98, 98, 109, 110, 110, 112, 112, 112, 117, 117, 117, 117, 117, 119, 134, 136, 136, 144, 144, 148, 151, 166, 167, 167, 168, 168, 171, 183, 183, 186, 186, 187, 204, 204, 211, 211, 212, 212, 220, 223, 223, 235, 235, 235, 236, 236, 244, 244, 246, 248, 248, 256, 265, 269, 287, 287, 303, 303, 336, 336, 341, 341, 389, 389, 390, 390, 397, 398, 418, 418, 479, 483, 507, 510], "ζ = 1/2": [28, 28, 28, 28, 56, 56, 72, 72, 72, 72, 86, 86, 91, 91, 96, 96, 96, 96, 111, 111, 111, 111, 113, 113, 113, 113, 118, 118, 118, 118, 139, 139, 139, 139, 142, 142, 168, 168, 168, 168, 169, 169, 170, 170, 185, 185, 185, 185, 208, 208, 208, 208, 217, 217, 217, 217, 228, 228, 235, 235, 235, 235, 246, 246, 246, 246, 251, 251, 267, 267, 295, 295, 295, 295, 339, 339, 339, 339, 389, 389, 389, 389, 398, 398, 418, 418, 481, 481, 508, 508]}}, "density_of_states": {"bin_width_cm-1": 40, "percent_of_modes": [0, 7, 20, 13, 14, 13, 8, 6, 5, 5, 3, 3, 2]}, "mean_frequency_cm-1": 208, "mean_frequency_by_element_cm-1": {"Rb": 93, "Zn": 193, "F": 251}, "debye_temperature_of_the_mean_frequency_K": 398, "widest_gap_cm-1": 0, "zero_point_energy_meV_per_atom": 38.6, "vibrational_free_energy_meV_per_atom": {"50 K": 38, "100 K": 35, "200 K": 19, "298 K": -8, "600 K": -130, "1000 K": -351}, "vibrational_entropy_J_per_K_mol_atoms": {"50 K": 2.8, "100 K": 9.5, "200 K": 21.4, "298 K": 30.0, "600 K": 46.5, "1000 K": 59.0}, "isochoric_heat_capacity_J_per_K_mol_atoms": {"50 K": 6.0, "100 K": 13.6, "200 K": 20.3, "298 K": 22.6, "600 K": 24.3, "1000 K": 24.7}, "isochoric_specific_heat_at_298_K_J_per_g_K": 0.543, "mean_on_site_force_constant_N_per_m": {"Rb": 48, "Zn": 173, "F": 84}, "rms_displacement_along_one_axis_at_298_K_Å": {"Rb": 0.112, "Zn": 0.084, "F": 0.115}, "rms_displacement_along_one_axis_at_0_K_Å": {"Rb": 0.048, "Zn": 0.041, "F": 0.067}, "rms_displacement_by_axis_at_298_K_Å": {"Rb": {"c": 0.118, "perpendicular to c": 0.109}, "Zn": {"c": 0.081, "perpendicular to c": 0.086}, "F": {"c": 0.115, "perpendicular to c": 0.115}}}, "structure": {"cell": {"a": 5.889, "c": 14.405}, "sites": [["Rb", "2b", 0, 0, 0.25], ["Rb", "4f", "1/3", "2/3", 0.0957], ["Zn", "2a", 0, 0, 0], ["Zn", "4f", "1/3", "2/3", 0.6536], ["F", "6h", 0.5167, 0.0334, 0.25], ["F", "12k", 0.1656, 0.3312, 0.5799]], "relaxed_in": "r²SCAN", "starting_structure": "a measured one from the Crystallography Open Database"}, "ground_state": {"method": "r²SCAN", "program": "dft", "energy_above_hull_meV_per_atom": 0, "magnetic_order": "none"}, "notes_on_the_results": {"notes": ["The optical frequencies at Γ are without the shift of the longitudinal modes, which takes none above the highest.", "The zone's boundary is listed only where a wave doubles the cell. The softest mode there has 43% of its kinetic energy on Rb, 31% on Zn and 26% on F, and moves the atoms mostly perpendicular to c.", "The spectrum has no gap wider than 6 cm⁻¹."]}, "run_times": {"this_property": ["r²SCAN single point (30 atoms, 32 k-points): 23 s on 4 vCPUs (AMD EPYC).", "r²SCAN single point, 49 runs: from 9 s (30 atoms, 32 k-points) to 37 s (60 atoms, 16 k-points) on 16 vCPUs (AMD EPYC), summing to 19 min.", "r²SCAN DFPT permittivity and Born charges with their ground state (30 atoms, 32 k-points, further k-points of its own for the field's response): 26 s on 16 vCPUs (AMD EPYC).", "phonopy, phonon spectrum and thermal properties from given force constants (30 atoms): 6 s on 4 vCPUs (AMD EPYC).", "phonopy, phonon density of states from given force constants (30 atoms): 3 s on 4 vCPUs (AMD EPYC).", "phonopy, phonon dispersion from given force constants (30 atoms): 5 s on 4 vCPUs (AMD EPYC).", "Together these used 5.1 vCPU-hours."]}}